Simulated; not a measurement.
{"formula": "Ca3Ni2Pd7", "space_group": "R-3m", "property": "electric field gradients and quadrupole couplings", "method": {"name": "r²SCAN", "program": "our DFT code", "known_error": "In our tests on 74 crystals, none a known magnet or with a U, 83 quadrupole couplings lay typically 10% from the measured ones, but small ones can be far off, and in four salts with nearly degenerate d orbitals Fe's Mössbauer splittings were mostly 1.6 to 3 times too large."}, "notes": ["The gradients are for atoms at rest. Vzz is the tensor's principal value of largest size. A coupling is the size of eQVzz/h, for the isotope's tabulated quadrupole moment Q (Stone, IAEA, INDC(NDS)-0833, 2021). A site's number counts its element's sites in the structure's order.", "The gradient at Ni is less sure than the known error says. In our repeats of gradients over 0.3 × 10²¹ V/m² that passed our other checks, our DFT code's and VASP's sizes differed by over a quarter at 17 of 48 sites of Ni and 12 of 44 of Ir, against 4% of all others.", "The gradients are those of the magnetic state, whose order, uneven filling of the orbitals or slight distortion can give a site a gradient or an asymmetry that the structure's symmetry forbids. Where it makes a site's atoms differ, the largest is given. An NQR line leaves out the hyperfine field of that order, which would split it.", "The remaining notes are on the crystal's structure and ground state.", "r²SCAN can give a metal moments that are too large, or that the real one lacks, and can choose the wrong order."], "caution": "Some of these results are doubtful; see the notes after them.", "values": {"sites": {"Ca1": {"Vzz_1e21_V_per_m2": 2.07, "asymmetry": 0.0, "Vzz_axis": "along c", "isotope": "43Ca", "quadrupole_coupling_size_MHz": 2.05, "highest_NQR_line_MHz": 0.438}, "Ca2": {"Vzz_1e21_V_per_m2": 0.43, "asymmetry": 0.0, "Vzz_axis": "along c", "isotope": "43Ca", "quadrupole_coupling_size_MHz": 0.42, "highest_NQR_line_MHz": 0.09}, "Ni": {"Vzz_1e21_V_per_m2": 3.09, "asymmetry": 0.0, "isotope": "61Ni", "quadrupole_coupling_size_MHz": 12.1, "highest_NQR_line_MHz": 6.05}, "Pd1": {"Vzz_1e21_V_per_m2": -9.82, "asymmetry": 0.0, "isotope": "105Pd", "quadrupole_coupling_size_MHz": 157, "highest_NQR_line_MHz": 47.0}, "Pd2": {"Vzz_1e21_V_per_m2": -7.93, "asymmetry": 0.01, "isotope": "105Pd", "quadrupole_coupling_size_MHz": 127, "highest_NQR_line_MHz": 38.0}}}, "structure": {"cell": {"a": 5.365, "c": 25.41}, "sites": [["Ca", "3a", 0, 0, 0], ["Ca", "6c", 0, 0, 0.1395], ["Ni", "6c", 0, 0, 0.333], ["Pd", "3b", 0, 0, 0.5], ["Pd", "18h", 0.1659, 0.8341, 0.2544]], "relaxed_in": "r²SCAN", "starting_structure": "a calculated one from the Open Quantum Materials Database"}, "ground_state": {"method": "r²SCAN", "program": "our DFT code", "energy_above_hull_meV_per_atom": 64, "magnetic_order": "antiferromagnetic", "kind_of_order_is_decided_in_this_method": false}, "notes_on_the_results": {"notes": ["The gradient at Pd1 and Pd2 is what is left of large parts that cancel. In our repeats of gradients over 0.3 × 10²¹ V/m² that passed our other checks, our DFT code's and VASP's sizes differed by over a quarter at 3 of 36 sites of Pd and 12 of 55 of Pt.", "At Ni, Pd1 and Pd2, a coarser mesh of k-points may change the gradient by up to a quarter, or by 0.04 × 10²¹ V/m² where it is small.", "The remaining notes are on the crystal's structure and ground state.", "The magnetic order is undecided, since the lowest states are too close to rank with confidence."]}, "run_times": {"this_property": ["Our DFT code, r²SCAN single point with electric field gradients, 2 runs (24 atoms, spin-polarised): 92 s (256 k-points) and 3.0 min (432 k-points) on 16 vCPUs (Intel Xeon)."]}}